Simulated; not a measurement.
{"formula": "KLi2Bi", "space_group": "Pmmn", "property": "refractive index and optical absorption", "method": {"name": "r²SCAN with spin–orbit coupling, by independent particles, with the shift that would give HSE06's gap without the coupling, and without excitons, local fields or phonons", "program": "dft", "known_error": "In our tests it missed 15 measured gaps of compounds of Tl, Pb or Bi by 0.4 eV on average, mostly too low, and eight refractive indices were 4% too high."}, "notes": ["Each transition is smeared by 0.1 eV, which limits how well an onset is placed.", "The remaining notes are on the crystal's structure and ground state.", "The ground state's two gaps alone don't show whether spin–orbit coupling has inverted the bands.", "Without spin–orbit coupling, the gap in r²SCAN+rVV10 of a compound of Pb, Bi or Po can be far wider than the real one, as it is in PbTe and Bi₂Te₃.", "With spin–orbit coupling a gap in r²SCAN+rVV10 is usually too narrow, unless the bands are inverted, so it needn't be nearer the real one than the gap without."], "caution": "Some of these results are doubtful; see the notes after them.", "structure": {"origin_choice": 2, "cell": {"a": 4.858, "b": 7.163, "c": 6.544}, "sites": [["K", "2a", 0.25, 0.25, 0.1118], ["Li", "4e", 0.25, 0.0506, 0.6044], ["Bi", "2b", 0.25, 0.75, 0.3178]], "relaxed_in": "r²SCAN+rVV10", "starting_structure": "a calculated one, made by putting other elements into a structure from the Materials Project or the Crystallography Open Database and relaxing it with the learned potential PET-OMat"}, "values": {"refractive_index_at_long_wavelengths": 2.81, "electronic_permittivity": 7.89, "refractive_index_at_589_nm": 3.42, "refractive_index_at_589_nm_by_polarisation": {"along a": 3.42, "along b": 3.25, "along c": 3.58}, "birefringence_at_long_wavelengths": 0.058, "birefringence_at_589_nm": 0.33, "abbe_number": null, "onset_of_direct_absorption_at_1_per_μm_eV": 0.74, "onset_above_band_gap_eV": 0.19, "onset_of_direct_absorption_at_10_per_μm_eV": 2.05, "direct_absorption_at_589_nm_per_μm": 12, "efficiency_of_an_ideal_solar_cell_0.5_μm_thick_by_direct_absorption_percent": 14.2}, "ground_state": {"method": "r²SCAN+rVV10", "program": "dft", "energy_above_hull_meV_per_atom": 0, "magnetic_order": "none"}, "notes_on_the_results": {"notes": ["Every transition is moved up by 0.03 eV, which without the coupling would make the least direct gap 0.83 eV, as in HSE06. The coupling narrows r²SCAN's least direct gap by 0.28 eV, to 0.52 eV, which the shift makes 0.55 eV. It narrows r²SCAN's band gap by 0.28 eV, and the same change turns the 0.83 eV in HSE06 into 0.55 eV.", "Some polarisation reaches 1 per μm at 0.66 eV, and at 1.11 eV all of them do, a spread of 0.46 eV. By axis, it is first reached at 0.66 eV along a, 0.73 eV along b and 1.11 eV along c. In between, the strongest absorption falls back to 1.4 per μm, at 0.94 eV.", "Up to 8 eV, the mean ε₂, smoothed by 0.1 eV, has a peak of 13 at 3.2 eV.", "Light of 589 nm lies above the direct gap, so the index there is the real part of a complex one, which we haven't tested and which can change fast with the wavelength. The mean index rises by 0.4546 from 656 to 486 nm, for an Abbe number of 5.3, which doesn't count, since the crystal absorbs at or near those wavelengths.", "Sunlight (AM1.5G) offers 64.9 mA/cm² above the band gap of 0.55 eV, of which a film 500 nm thick on a mirror, with no reflection at its front, absorbs 54.6. With only the radiative loss of a perfect absorber with that gap, a film's efficiency would be 14.2%.", "Without the coupling, by the same functional and shift, absorption would reach 1 per μm at 1.28 eV, which is 0.45 eV above its band gap of 0.83 eV; the spread between polarisations would be 0.79 eV; at 589 nm the absorption would be 6.9 per μm and the index 3.35; a film's efficiency would be 20.6%.", "The remaining notes are on the crystal's structure and ground state.", "Learned potentials relaxed some other structures of this formula and put them higher, and DFT didn't calculate them, so one may still be lower."]}, "run_times": {"this_property": ["r²SCAN single point, 2 runs (8 atoms): 8 s (48 k-points) and 15 s (180 k-points) on 4 vCPUs (Intel Xeon).", "r²SCAN single point with band energies (8 atoms, 120 k-points, bands at 116 k-points): 6 s on 16 vCPUs (Intel Xeon).", "r²SCAN single point with band energies (8 atoms, 120 k-points, bands at 4 k-points): 11 s on 4 vCPUs (Intel Xeon).", "HSE06 single point (8 atoms, 64 k-points): 11 s on 16 vCPUs (Intel Xeon).", "r²SCAN+SOC single point with band energies (8 atoms, 72 k-points, with a search for the band edges over many further k-points): 4 s on 16 vCPUs (AMD EPYC).", "r²SCAN+SOC ground state and band symmetries (8 atoms, 96 k-points): 16 s on 16 vCPUs (AMD EPYC).", "r²SCAN+SOC single point with independent-particle optics (8 atoms, 180 k-points, 4,860-point k-mesh for the optics, 142 bands): 7.4 min on 16 vCPUs (Intel Xeon).", "r²SCAN single point with independent-particle optics (8 atoms, 180 k-points, 4,860-point k-mesh for the optics, 71 bands): 52 s on 16 vCPUs (Intel Xeon).", "r²SCAN single point with independent-particle optics (8 atoms, 144 k-points, 72-point k-mesh for the optics, 71 bands, k·p interpolation between the k-points): 50 s on 4 vCPUs (Intel Xeon).", "Together these used 2.5 vCPU-hours."]}}